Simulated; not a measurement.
{"material": "Mo(110) on VC(001) (rock salt structure)", "family": "metal films on conducting carbides and nitrides", "design": {"metal": "Mo(110)", "substrate": "VC(001)"}, "interface": "Mo(110) on VC(001) (rock salt structure)", "metal_structure": "bcc", "model": "A clean film on a clean face, at 0 K. It is strained to a common cell with at least six of its atoms to a layer, and never to a smaller one or a multiple of that, even where the two lattices match, so it usually meets the face at many different sites. The work of adhesion is the work to part them, or twice the metal's surface energy if that is less. The contact angle follows from it by the Young–Dupré equation.", "method": "r²SCAN+rVV10 with PAW at 450 eV, in the DFT code. The learned potential PET-MAD searched for the face's reconstruction and the film's placing, and DFT relaxed the lowest that it found, with the ceramic's lower half held and the film's outer layers rigid. There is no dipole correction. Each material's crystal and surface energy, and an insulator's band edges, were calculated once beforehand, and aren't among this design's timed runs.", "check_against_measurements": {"summary": "The work of adhesion was compared with published wetting, mostly read at second hand (Samsonov 1980, Xiao 1996, Nicholas 1998, Frage 2002, and others). Nearly all is of liquid drops, whose works were divided by 0.78, the median ratio of the liquids' measured tensions to the calculated surface energies. Only six pairs on these crystals were scored, too few for a verdict. Changes between Ag, Cu, Co and Ni on TiN were 0.89 J/m² off, against 1.68 for predicting none. The one change of substrate was 2.7 J/m² off, against a single doubtful angle for Co on ZrN, so the least change is supported only for a change of metal. On TiN and TiC, Ag, Cu, Co and Sn came out 0.5 to 1.2 J/m² too high. Pairs that reacted in the laboratory or were disputed were left out, though some are allowed here, such as Co on TiC. The angle was not scored, and the height is unchecked. Those six are all on the rock salt structure. Two that were found later, Cu on Mo₂C and Ag on Ti₂SnC, were missed by 0.1 and 0.2 J/m². The second was calculated to wet fully, so its value is just twice silver's surface energy. The other structures are unchecked, as are films of Sb, Bi and compounds.", "properties": {"work of adhesion": {"bar": "missed, with an error in a change of 1.30 J/m² where at most 0.45 was allowed, on 4 independent changes where 8 were needed", "least_change_taken_as_resolved": "1.5 J/m²"}}}, "work_of_adhesion_J_per_m2": 4.23, "work_to_part_J_per_m2": 4.23, "work_to_part_before_sides_relax_J_per_m2": 5.4, "work_to_part_by_PET_MAD_J_per_m2": 3.53, "given_back_as_sides_relax_J_per_m2": {"film": 0.26, "ceramic": 0.92}, "contact_angle_degrees": 75, "metal_surface_energy_J_per_m2": 3.37, "ceramic_surface_energy_mean_of_both_faces_J_per_m2": 1.71, "first_layer_above_highest_ceramic_atom_angstrom": 1.46, "first_layer_to_nearest_ceramic_atom": {"Mo–C": {"least_angstrom": 2.09, "mean_angstrom": 2.27, "film_atoms": 12, "film_atoms_near_the_least": 12, "near_means_within_angstrom": 0.35}, "Mo–V": {"least_angstrom": 2.51, "mean_angstrom": 2.65, "film_atoms": 12, "film_atoms_near_the_least": 10, "near_means_within_angstrom": 0.35}}, "in_the_top_angstrom_of_a_cell_of_the_bare_face": "1 C and 1 V", "area_angstrom2": 85.6, "film_principal_strains": [0.0222, -0.0009], "angle_as_laid_between_film_shortest_in_plane_bond_and_face_shortest_repeat_degrees": 26.6, "k_mesh": [3, 3, 1], "structure_relaxed_by_PET_MAD": {"cell_angstrom": [[-5.852, 5.852, 0.0], [-8.779, -5.852, 0.0], [0.0, 0.0, 26.128]], "elements": ["C", "C", "C", "C", "C", "C", "C", "C", "C", "C", "V", "V", "V", "V", "V", "V", "V", "V", "V", "V", "C", "C", "C", "C", "C", "C", "C", "C", "C", "C", "V", "V", "V", "V", "V", "V", "V", "V", "V", "V", "C", "C", "C", "C", "C", "C", "C", "C", "C", "C", "V", "V", "V", "V", "V", "V", "V", "V", "V", "V", "C", "C", "C", "C", "C", "C", "C", "C", "C", "C", "V", "V", "V", "V", "V", "V", "V", "V", "V", "V", "Mo", "Mo", "Mo", "Mo", "Mo", "Mo", "Mo", "Mo", "Mo", "Mo", "Mo", "Mo", "Mo", "Mo", "Mo", "Mo", "Mo", "Mo", "Mo", "Mo", "Mo", "Mo", "Mo", "Mo", "Mo", "Mo", "Mo", "Mo", "Mo", "Mo", "Mo", "Mo", "Mo", "Mo", "Mo", "Mo", "Mo", "Mo", "Mo", "Mo", "Mo", "Mo", "Mo", "Mo", "Mo", "Mo", "Mo", "Mo"], "positions_angstrom": [[-10.242, 1.463, 5.5], [-7.316, -1.464, 5.5], [-7.316, 1.463, 5.5], [-7.316, 4.389, 5.5], [-4.39, -1.464, 5.5], [-4.39, 1.463, 5.5], [-4.39, 4.389, 5.5], [-1.464, 1.463, 5.5], [-10.242, -1.464, 5.5], [-7.316, -4.39, 5.5], [-11.705, -0.0, 5.676], [-8.779, -2.926, 5.676], [-8.779, -0.0, 5.676], [-8.779, 2.926, 5.676], [-5.853, -2.926, 5.676], [-5.853, -0.0, 5.676], [-5.853, 2.926, 5.676], [-2.927, -0.0, 5.676], [-2.927, 2.926, 5.676], [-0.0, -0.0, 5.676], [-11.705, 0.0, 7.616], [-8.779, -2.926, 7.616], [-8.779, 0.0, 7.616], [-8.779, 2.926, 7.616], [-5.852, -2.926, 7.616], [-5.852, 0.0, 7.616], [-5.852, 2.926, 7.616], [-2.926, 0.0, 7.616], [-2.926, 2.926, 7.616], [-0.0, 0.0, 7.616], [-10.242, 1.463, 7.616], [-7.316, -1.463, 7.616], [-7.316, 1.463, 7.616], [-7.316, 4.389, 7.616], [-4.389, -1.463, 7.616], [-4.389, 1.463, 7.616], [-4.389, 4.389, 7.616], [-1.463, 1.463, 7.616], [-10.242, -1.463, 7.616], [-7.316, -4.389, 7.616], [-10.241, 1.467, 9.714], [-7.306, -1.437, 9.676], [-7.331, 1.44, 9.71], [-7.317, 4.379, 9.713], [-4.374, -1.446, 9.714], [-4.397, 1.43, 9.675], [-4.388, 4.382, 9.652], [-1.466, 1.446, 9.646], [-10.238, -1.45, 9.646], [-7.316, -4.386, 9.656], [-11.682, 0.018, 9.67], [-8.766, -2.886, 9.647], [-8.78, 0.009, 9.564], [-8.78, 2.923, 9.719], [-5.837, -2.885, 9.7], [-5.855, -0.002, 9.566], [-5.868, 2.881, 9.7], [-2.929, -0.01, 9.566], [-2.939, 2.892, 9.642], [-0.024, -0.015, 9.668], [-11.733, 0.006, 12.03], [-8.769, -2.889, 11.763], [-8.885, -0.012, 12.482], [-8.772, 2.929, 12.062], [-5.891, -2.899, 11.903], [-5.847, 0.0, 12.558], [-5.815, 2.89, 11.882], [-2.821, 0.027, 12.467], [-2.934, 2.898, 11.761], [-5.828, 5.845, 12.019], [-10.386, 1.483, 11.714], [-7.302, -1.481, 11.656], [-7.394, 1.456, 11.702], [-7.164, 4.37, 11.713], [-4.298, -1.453, 11.709], [-4.394, 1.48, 11.656], [-4.297, 4.389, 11.586], [-1.442, 1.54, 11.601], [-10.265, -1.527, 11.602], [-7.412, -4.395, 11.595], [-9.211, 1.737, 13.988], [-11.43, 3.695, 13.939], [-12.386, 1.266, 13.996], [-13.912, -1.204, 14.002], [-13.28, 5.624, 14.046], [-14.555, 3.11, 13.863], [-15.752, 0.634, 13.944], [-17.106, -1.696, 13.992], [-16.416, 5.253, 13.95], [-17.622, 2.781, 13.863], [-18.89, 0.272, 14.046], [-20.739, 2.217, 13.932], [-7.77, 1.985, 16.196], [-9.768, 3.91, 16.196], [-10.953, 1.506, 16.164], [-12.203, -0.962, 16.17], [-11.696, 5.875, 16.26], [-12.938, 3.423, 16.175], [-14.114, 1.008, 16.168], [-15.363, -1.463, 16.164], [-14.882, 5.372, 16.225], [-16.085, 2.946, 16.133], [-17.29, 0.522, 16.222], [-19.233, 2.472, 16.178], [-9.38, 1.73, 18.405], [-11.33, 3.681, 18.405], [-12.55, 1.242, 18.405], [-13.769, -1.196, 18.405], [-13.281, 5.632, 18.405], [-14.5, 3.193, 18.405], [-15.72, 0.754, 18.405], [-16.939, -1.684, 18.405], [-16.451, 5.144, 18.405], [-17.67, 2.705, 18.405], [-18.89, 0.267, 18.405], [-20.841, 2.218, 18.405], [-7.794, 1.974, 20.628], [-9.745, 3.924, 20.628], [-10.965, 1.486, 20.628], [-12.184, -0.952, 20.628], [-11.696, 5.875, 20.628], [-12.915, 3.437, 20.628], [-14.135, 0.998, 20.628], [-15.354, -1.44, 20.628], [-14.866, 5.388, 20.628], [-16.085, 2.949, 20.628], [-17.305, 0.511, 20.628], [-19.256, 2.461, 20.628]]}, "structure_relaxed_by_DFT": {"cell_angstrom": [[-5.852, 5.852, 0.0], [-8.779, -5.852, 0.0], [0.0, 0.0, 26.128]], "elements": ["C", "C", "C", "C", "C", "C", "C", "C", "C", "C", "V", "V", "V", "V", "V", "V", "V", "V", "V", "V", "C", "C", "C", "C", "C", "C", "C", "C", "C", "C", "V", "V", "V", "V", "V", "V", "V", "V", "V", "V", "C", "C", "C", "C", "C", "C", "C", "C", "C", "C", "V", "V", "V", "V", "V", "V", "V", "V", "V", "V", "C", "C", "C", "C", "C", "C", "C", "C", "C", "C", "V", "V", "V", "V", "V", "V", "V", "V", "V", "V", "Mo", "Mo", "Mo", "Mo", "Mo", "Mo", "Mo", "Mo", "Mo", "Mo", "Mo", "Mo", "Mo", "Mo", "Mo", "Mo", "Mo", "Mo", "Mo", "Mo", "Mo", "Mo", "Mo", "Mo", "Mo", "Mo", "Mo", "Mo", "Mo", "Mo", "Mo", "Mo", "Mo", "Mo", "Mo", "Mo", "Mo", "Mo", "Mo", "Mo", "Mo", "Mo", "Mo", "Mo", "Mo", "Mo", "Mo", "Mo"], "positions_angstrom": [[-10.242, 1.463, 5.5], [-7.316, -1.464, 5.5], [-7.316, 1.463, 5.5], [-7.316, 4.389, 5.5], [-4.39, -1.464, 5.5], [-4.39, 1.463, 5.5], [-4.39, 4.389, 5.5], [-1.464, 1.463, 5.5], [-10.242, -1.464, 5.5], [-7.316, -4.39, 5.5], [-11.705, -0.0, 5.676], [-8.779, -2.926, 5.676], [-8.779, -0.0, 5.676], [-8.779, 2.926, 5.676], [-5.853, -2.926, 5.676], [-5.853, -0.0, 5.676], [-5.853, 2.926, 5.676], [-2.927, -0.0, 5.676], [-2.927, 2.926, 5.676], [-0.0, -0.0, 5.676], [-11.705, 0.0, 7.616], [-8.779, -2.926, 7.616], [-8.779, 0.0, 7.616], [-8.779, 2.926, 7.616], [-5.852, -2.926, 7.616], [-5.852, 0.0, 7.616], [-5.852, 2.926, 7.616], [-2.926, 0.0, 7.616], [-2.926, 2.926, 7.616], [0.0, 0.0, 7.616], [-10.242, 1.463, 7.616], [-7.316, -1.463, 7.616], [-7.316, 1.463, 7.616], [-7.316, 4.389, 7.616], [-4.389, -1.463, 7.616], [-4.389, 1.463, 7.616], [-4.389, 4.389, 7.616], [-1.463, 1.463, 7.616], [-10.242, -1.463, 7.616], [-7.316, -4.389, 7.616], [-10.244, 1.465, 9.713], [-7.309, -1.443, 9.69], [-7.33, 1.446, 9.715], [-7.314, 4.385, 9.712], [-4.377, -1.451, 9.722], [-4.394, 1.44, 9.684], [-4.389, 4.391, 9.662], [-1.463, 1.451, 9.658], [-10.243, -1.451, 9.66], [-7.318, -4.394, 9.665], [-11.691, 0.014, 9.63], [-8.769, -2.899, 9.641], [-8.779, 0.012, 9.581], [-8.78, 2.926, 9.671], [-5.841, -2.9, 9.677], [-5.852, -0.005, 9.577], [-5.868, 2.891, 9.676], [-2.926, -0.014, 9.584], [-2.933, 2.901, 9.636], [-0.017, -0.015, 9.63], [-11.724, 0.004, 12.001], [-8.769, -2.889, 11.741], [-8.859, 0.002, 12.395], [-8.774, 2.925, 11.998], [-5.884, -2.9, 11.847], [-5.844, -0.027, 12.479], [-5.837, 2.865, 11.803], [-2.843, 0.01, 12.371], [-2.939, 2.897, 11.737], [-5.842, 5.84, 11.991], [-10.372, 1.467, 11.686], [-7.295, -1.496, 11.649], [-7.408, 1.463, 11.683], [-7.179, 4.377, 11.69], [-4.294, -1.465, 11.694], [-4.395, 1.49, 11.643], [-4.307, 4.383, 11.597], [-1.444, 1.54, 11.602], [-10.27, -1.53, 11.606], [-7.419, -4.41, 11.607], [-9.212, 1.75, 13.956], [-11.444, 3.693, 13.902], [-12.374, 1.258, 13.992], [-13.897, -1.142, 14.013], [-13.259, 5.666, 14.017], [-14.56, 3.108, 13.829], [-15.795, 0.638, 13.929], [-17.106, -1.682, 13.964], [-16.375, 5.271, 13.934], [-17.621, 2.804, 13.828], [-18.912, 0.264, 14.014], [-20.717, 2.28, 13.889], [-7.766, 2.005, 16.162], [-9.764, 3.926, 16.168], [-10.942, 1.521, 16.156], [-12.183, -0.947, 16.142], [-11.692, 5.897, 16.208], [-12.929, 3.449, 16.138], [-14.121, 1.035, 16.138], [-15.363, -1.438, 16.153], [-14.866, 5.387, 16.183], [-16.083, 2.963, 16.121], [-17.298, 0.543, 16.18], [-19.234, 2.484, 16.14], [-9.375, 1.747, 18.359], [-11.326, 3.698, 18.359], [-12.545, 1.259, 18.359], [-13.764, -1.18, 18.359], [-13.277, 5.648, 18.359], [-14.496, 3.21, 18.359], [-15.715, 0.771, 18.359], [-16.934, -1.667, 18.359], [-16.447, 5.161, 18.359], [-17.666, 2.722, 18.359], [-18.885, 0.284, 18.359], [-20.836, 2.234, 18.359], [-7.79, 1.99, 20.582], [-9.741, 3.941, 20.582], [-10.96, 1.503, 20.582], [-12.179, -0.936, 20.582], [-11.692, 5.892, 20.582], [-12.911, 3.454, 20.582], [-14.13, 1.015, 20.582], [-15.349, -1.423, 20.582], [-14.862, 5.404, 20.582], [-16.081, 2.966, 20.582], [-17.3, 0.527, 20.582], [-19.251, 2.478, 20.582]]}, "notes_on_the_results": {"warnings": ["The ceramic's top, from which the height is taken, is at its highest C, and 0.68 Å above the bare face's. Of the atoms in its outer 1 Å, 6 of 10 C have risen by 0.20 to 0.69 Å. The rest have kept their heights within 0.1 Å.", "The ceramic itself would cleave for less than the work of adhesion, at 3.42 J/m²."]}, "run_times": ["search of a film's placings with PET-MAD (128 atoms): 111 s on 16 vCPUs (AMD EPYC).", "r²SCAN+rVV10 relaxation of a slab, 5 runs (48 to 128 atoms): 50 to 446 s each on 16 vCPUs (AMD EPYC, Intel Xeon)."]}